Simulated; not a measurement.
{"formula": "MgNbRuGa", "space_group": "F-43m", "property": "effective masses", "method": {"name": "r²SCAN without spin–orbit coupling or phonons, as the bare bands' conductivity masses, averaged over each edge's carriers at 300 K", "program": "The DFT code and BoltzTraP2 26.3.1", "known_error": "We have no test on the edges of a gap that may lie between d levels, whose masses depend strongly on the functional."}, "notes": ["The distance to the next band is the least at one k-point, among the states within 0.1 eV of the edge.", "Spin–orbit coupling splits a degenerate valence top, and in our tests on nine cubic crystals made the holes' density-of-states mass 1.8 times lighter.", "The remaining notes are on the crystal's structure and ground state.", "In an intermetallic compound, boride, carbide or silicide of a transition metal, the gap in r²SCAN can be too wide as well as too narrow."], "values": {"electron_mass_mₑ": 0.4, "electron_density_of_states_mass_mₑ": 0.82, "effective_density_of_conduction_states_at_300_K_per_cm3": 1.9e+19, "conduction_bottom_at": "X", "distance_to_the_next_conduction_band_eV": 0.55, "hole_mass_mₑ": 0.61, "hole_density_of_states_mass_mₑ": 2.5, "effective_density_of_valence_states_at_300_K_per_cm3": 1e+20, "valence_top_at": "L", "distance_to_the_next_valence_band_eV": 0.0}, "structure": {"cell": {"a": 6.258}, "sites": [["Mg", "4a", 0, 0, 0], ["Nb", "4c", 0.25, 0.25, 0.25], ["Ru", "4b", 0.5, 0.5, 0.5], ["Ga", "4d", 0.75, 0.75, 0.75]], "relaxed_in": "r²SCAN", "starting_structure": "a calculated one from the Open Quantum Materials Database"}, "ground_state": {"method": "r²SCAN", "program": "dft", "energy_above_hull_meV_per_atom": 102, "magnetic_order": "none"}, "notes_on_the_results": {"notes": ["Two bands meet at the valence top, to within 5 meV."]}, "run_times": {"this_property": ["r²SCAN single point with band energies, 6 runs (4 atoms, 7×7×7 k-mesh): from 4 s (bands at 45 k-points) to 15 s (bands at 320 k-points) on 4 vCPUs (AMD EPYC), summing to 55 s.", "BoltzTraP2, band interpolation and Boltzmann transport (4 atoms, 3 bands, 546 irreducible k-points): 35 s on 4 vCPUs (AMD EPYC).", "Together these used 6.0 vCPU-minutes."]}}